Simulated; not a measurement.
{"formula": "WMoS4", "space_group": "P-6m2", "property": "point defect", "of": {"defect": "N on S's site", "site": ["S", "2h", "1/3", "2/3", 0.1253]}, "method": {"name": "HSE06 supercell at one k-point, with the atoms held where r²SCAN+rVV10 left them after a search in PBEsol, and corrected for its size", "program": "VASP 6.6.1, with our DFT code for the band gap and the permittivities, and pydefect 0.10.1 for the correction", "known_error": "Only two deep acceptors' levels were checked, which were 0.06 and 0.13 eV deeper than measured."}, "notes": ["Charges from +1 to −1 were calculated, in a supercell of 54 atoms whose images lie 9.5 Å apart. There, at one mean-value k-point, away from Γ, VASP relaxed eight defect structures with PBEsol, and then, with r²SCAN+rVV10, the best at each charge that the defect held. A relaxation stops, often at its first step in the second functional, once it is predicted to gain under 4 meV more in the first or 8 meV in the second, and that gain is counted. One that runs out of steps may have up to 50 meV left. The size correction (after Kumagai and Oba) uses a static permittivity of 5.6 to 14.1 by axis. Of three sites it is on the one that is lowest at a charge of −1, by 0.07 and 0.07 eV in PBEsol. Its other charges were started only there, and on another site its levels may differ. Of the four sites that S has, only three were calculated.", "Only the nearest neighbours are listed, so longer bonds may be left out."], "caution": "Some of these results are doubtful; see the notes after them.", "structure": {"cell": {"a": 3.171, "c": 12.464}, "sites": [["W", "1a", 0, 0, 0], ["Mo", "1d", "1/3", "2/3", 0.5], ["S", "2g", 0, 0, 0.3751], ["S", "2h", "1/3", "2/3", 0.1253]], "relaxed_in": "r²SCAN+rVV10", "starting_structure": "a calculated one from the Alexandria database"}, "values": {"host_band_gap_eV": 1.37, "stable_charges": [0, -1], "transition_levels": [{"charges": "0/-1", "above_valence_band_eV": null, "below_conduction_band_eV": null}]}, "ground_state": {"method": "r²SCAN+rVV10", "program": "our DFT code", "energy_above_hull_meV_per_atom": 0, "magnetic_order": "none"}, "notes_on_the_results": {"notes": ["VASP then ran HSE06 on two of the defect's structures and on the perfect cell, with the atoms held. Those are the states that were stable in r²SCAN or might become so, and the hybrid hasn't tested any other charge. The valence-band top is the perfect cell's highest level, moved by r²SCAN's step from its k-point to the true top, and the gap of 1.4 eV is HSE06's by our DFT code. These values leave out spin–orbit coupling, which narrows the ground state's gap by 0.02 eV.", "A carrier is widely spread in the hybrid. In so small a cell its exchange with itself and the size correction then make its level too deep, so that isn't settled. In our tests such acceptors came out 0.15 to 0.35 eV deeper than measured.", "As the Fermi level rises through the gap, the defect's charge goes from 0 to −1. (0/−1) isn't settled, and came out 0.60 eV above the valence-band top and 0.77 eV below the conduction-band bottom. No positive state was found to be stable in the gap.", "Counting from the valence-band top, the study from r²SCAN+rVV10's energies, in the same gap, has (0/−1) at 0.31 eV.", "At a charge of −1, it has 3 W at 2.03 Å, where S had 3 W at 2.41 Å, and lies 0.5 Å off the site. At a charge of 0, with one unpaired electron and 62% of the atoms' spin on one N and three W, it has 3 W at 2.00 to 2.03 Å, where S had 3 W at 2.41 Å, and lies 0.5 Å off the site.", "At a charge of 0 a carrier has a wide orbital, which in so small a cell gains up to 0.13 eV too much by exchange with itself, so it may be bound that much less.", "The remaining notes are on the crystal's structure and ground state.", "The crystal's relaxation began in space group P3m1 with 6 atoms in the primitive cell, and ended within 0.03 Å of the higher symmetry of space group P-6m2.", "At its size, the gap in r²SCAN+rVV10 is typically 20 to 40% too narrow, by our tests, and can be under half the real one."]}, "run_times": {"this_property": ["Our DFT code, r²SCAN single point, 2 runs (6 atoms): 5 s (98 k-points) and 8 s (432 k-points) on 4 vCPUs (AMD EPYC).", "Our DFT code, r²SCAN single point with band energies, 3 runs (6 atoms, 225 k-points): from 5 s (bands at 17 k-points) to 13 s (bands at 179 k-points) on 4 vCPUs (AMD EPYC), summing to 24 s.", "Our DFT code, HSE06 single point with band energies (6 atoms, 225 k-points, bands at 1 k-point): 37 s on 16 vCPUs (AMD EPYC).", "Our DFT code, HSE06 single point (6 atoms, 225 k-points): 27 s on 16 vCPUs (AMD EPYC).", "Our DFT code, r²SCAN DFPT Γ-point phonons, permittivity and Born charges with their ground state (6 atoms, 225 k-points, 4,704-point non-uniform k-mesh for the field's response in a reduced basis): 7.6 min on 16 vCPUs (AMD EPYC).", "pydefect, finite-size charge corrections, 8 runs: 2 to 3 s each on 4 vCPUs, summing to 19 s.", "Its runs, timed or not, include those on the perfect crystal, and the semilocal search for the defect's structures."]}}